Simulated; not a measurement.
{"formula": "RuAs2", "space_group": "Pnnm", "property": "relaxed structure and ground state", "method": {"name": "HSEsol", "program": "dft", "in_general": "The crystal is relaxed with density functional theory in a plane-wave PAW code, using HSEsol, a hybrid of PBEsol with a quarter of exact exchange at short range, with spin. DFT starts from a learned potential's guess (PET-MAD or PET-OMat) where that lies near the starting structure, and from the starting structure too where the guess goes far. A few collinear magnetic orders are tried wherever a moment survives, and the relaxation keeps the starting symmetry unless such an order lowers it. All this is at 0 K, for perfectly ordered crystals, without zero-point energy, spin–orbit coupling, a Hubbard U or long-range dispersion forces. Here r²SCAN relaxes each crystal first and searches its magnetic orders. HSEsol then relaxes it again on a coarser k-mesh, and its energy is corrected to the usual mesh by the change that r²SCAN shows between the two. In HSE06, where we tested it, that leaves an error of about 2 meV per atom in an insulator, and up to 20 in a metal. Where both functionals give a crystal no moments and a gap of over 0.15 eV, and r²SCAN shows that the coarser mesh displaces its structure, that is corrected in the same way.", "caveats": ["HSEsol keeps HSE06's screening length, which HSE06's authors chose partly by its agreement with 13 solids' measured band gaps, and this crystal may have been among them."]}, "values": {"volume_Å3_per_atom": 16.18, "density_g_per_cm3": 8.59, "formation_energy_eV_per_atom": -0.633, "band_gap_eV": 0.95, "least_direct_gap_eV": 1.59, "magnetic_order": "none"}, "structure": {"cell": {"a": 5.377, "b": 6.135, "c": 2.942}, "sites": [["Ru", "2a", 0, 0, 0], ["As", "4g", 0.1701, 0.3666, 0]], "relaxed_in": "HSEsol", "starting_structure": "a measured one from the Crystallography Open Database", "before_relaxation": {"space_group": "Pnnm", "cell": {"a": 5.428, "b": 6.183, "c": 2.968}, "sites": [["Ru", "2a", 0, 0, 0], ["As", "4g", 0.17, 0.3666, 0]]}}, "measured": ["Measured at an unlisted temperature: a = 5.428 Å, b = 6.183 Å and c = 2.968 Å (Acta Chemica Scandinavica A 31, 253, 1977; COD 9009914). The relaxed volume is 2.6% smaller. In the measured cell, the relaxed fractional coordinates put every atom within 0.01 Å of its measured place."], "notes_on_the_results": {"notes": ["Relaxed RuAs₂: space group Pnnm, 6 atoms in the primitive cell, 16.18 Å³ per atom, 8.59 g/cm³", "Neighbours: Ru has 6 As (2 at 2.43 and 4 at 2.45 Å) and 2 Ru at 2.94 Å [RuAs₆ octahedron, angles 74 to 106°]. As has 3 Ru (1 at 2.43 and 2 at 2.45 Å) and 1 As at 2.45 Å.", "Formation energy: −0.633 eV per atom, from hcp Ru (space group P6_3/mmc) and black As (space group Cmce; HSEsol puts this form 19 meV per atom lower than grey As).", "Magnetism: no moments. No lower state with moments came from a search in r²SCAN, or from a start with high spins in HSEsol.", "r²SCAN had relaxed the crystal to 16.86 Å³ per atom.", "Band gap (HSEsol): 0.95 eV, indirect, from a point near k = (0.5, 0.5, 0.15) to a point near k = (0, 0, 0.25). The least direct gap is 1.59 eV, at a point near k = (0, 0.24, 0.25). On this structure r²SCAN's gap is 0.57 eV, and its least direct gap is 1.00 eV. Here k is in the reciprocal axes of the conventional cell."]}, "run_times": {"this_calculation": ["r²SCAN single point, 5 runs (6 atoms): from 3 s (72 k-points) to 6 s (480 k-points) on 4 vCPUs (AMD EPYC), summing to 26 s.", "r²SCAN relaxation (6 atoms, 168 k-points, 6 steps): 7 s on 4 vCPUs (AMD EPYC).", "HSEsol single point, 3 runs (6 atoms, 72 k-points): from 21 s to 86 s (spin-polarised) on 16 vCPUs, summing to 2.4 min.", "HSEsol relaxation (6 atoms, 72 k-points, 6 steps): 96 s on 16 vCPUs (Intel Xeon).", "r²SCAN single point with band energies, 4 runs (6 atoms, 240 k-points): from 4 s (bands at 50 k-points) to 6 s (bands at 227 k-points) on 4 vCPUs (AMD EPYC), summing to 18 s.", "HSEsol single point with band energies (6 atoms, 225 k-points, bands at 7 k-points): 2.0 min on 16 vCPUs (AMD EPYC).", "Together these used 99 vCPU-minutes."]}}